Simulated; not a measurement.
{"formula": "HfTiO4", "space_group": "Cmmm", "property": "orbital make-up of the electronic states", "method": {"name": "r²SCAN, with Löwdin's projections of the states", "program": "our DFT code", "known_error": "In our tests on 61 crystals, our DFT code and VASP agreed within 0.05 eV on a centre and 1 point on a share nine times in ten, but another choice of orbitals often changes a share by 10 to 60% of itself, and typically moves a centre by 0.1 eV, or by 0.3 for an early metal's d and 0.7 for a metal's p."}, "notes": ["Our DFT code projects the states on free atoms' orbitals, made orthogonal by Löwdin's method, and our own script averages over energy, so counts and shares are approximate.", "A shell's centre is the mean energy of the middle 80% of its filled states, over all its element's atoms, and its marks are the means around their 10% and 90% points. Its count includes its share of the bonds, so a formally empty shell has one too.", "What a shell has below the lowest energy that is counted, as in the 2s bands of N, O and F, is left out, so its count can be short.", "Energies are from the valence-band top, and states are counted down to −12 eV. A shell may have gaps between its marks, so its centre is a mean and needn't be a level. Weight in a distant band can pull a mark far out, and the centre too.", "The shares of the highest filled and the lowest empty state are means over any states that are degenerate with them. Those within 0.3 eV can differ, since a flatter band nearby can outweigh that state.", "The rest of the states lies in shells that aren't named, such as most elements' outer s, or in no orbital, as between the atoms. Most metals' empty p shells aren't projected on, so their neighbours' counts and shares take in part of that weight.", "These states are calculated without spin–orbit coupling, which would split Hf 5d.", "The remaining notes are on the crystal's structure and ground state.", "The gap in r²SCAN is typically 20 to 30% too narrow, by our tests."], "structure": {"cell": {"a": 6.633, "b": 6.692, "c": 3.101}, "sites": [["Hf", "2a", 0, 0, 0], ["Ti", "2c", 0.5, 0, 0.5], ["O", "4h", 0.205, 0, 0.5], ["O", "4i", 0, 0.3129, 0]], "relaxed_in": "r²SCAN", "starting_structure": "a calculated one from the Alexandria database"}, "values": {"filled_shells": {"Hf 5d": {"electrons_per_atom": 1.6, "centre_eV": -3.62, "lower_mark_eV": -4.9, "upper_mark_eV": -1.6}, "Ti 3d": {"electrons_per_atom": 1.9, "centre_eV": -3.5, "lower_mark_eV": -4.8, "upper_mark_eV": -1.7}, "O 2p": {"electrons_per_atom": 4.9, "centre_eV": -2.61, "lower_mark_eV": -4.5, "upper_mark_eV": -0.9}}, "shares_within_0.3_eV_of_the_valence_band_top_percent": {"O 2p": 98, "Ti 3d": 1, "the rest": 1}, "shares_within_0.3_eV_of_the_conduction_band_bottom_percent": {"Ti 3d": 83, "O 2p": 8, "Hf 5d": 6, "the rest": 3}, "shares_of_the_highest_filled_state_percent": {"O 2p": 99, "Ti 3d": 1}, "shares_of_the_lowest_empty_state_percent": {"Ti 3d": 85, "Hf 5d": 6, "O 2p": 4, "the rest": 5}}, "ground_state": {"method": "r²SCAN", "program": "our DFT code", "energy_above_hull_meV_per_atom": 61, "magnetic_order": "none"}, "notes_on_the_results": {"notes": ["The remaining notes are on the crystal's structure and ground state.", "Another structure of this formula, one from the Materials Project in space group P1, lies 32 meV per atom below the crystal."]}, "run_times": {"this_property": ["Our DFT code, r²SCAN single point with density of states (6 atoms, 288 k-points, 2,592-point k-mesh for the density of states): 20 s on 4 vCPUs (AMD EPYC)."]}}